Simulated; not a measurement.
{"formula": "Pd4GaBi5", "space_group": "C2/m", "property": "electric field gradients and quadrupole couplings", "method": {"name": "r²SCAN", "program": "our DFT code", "known_error": "In our tests on 74 crystals, 83 quadrupole couplings of various elements lay typically 10% from the measured ones, and within 25% four times in five, though small ones can be far off."}, "notes": ["The gradients are for atoms at rest. Vzz is the tensor's principal value of largest size. A coupling is the size of eQVzz/h, for the isotope's tabulated quadrupole moment Q (Stone, IAEA, INDC(NDS)-0833, 2021, and for Bi arXiv:2503.19488). A site's number counts its element's sites in the structure's order. The gradients are calculated with harder PAW data than usual, which can change the gradients at elements other than Bi by about a tenth.", "Spin–orbit coupling is left out, which can move the gradients at and beside Bi. In our tests it moved some heavy elements' by next to nothing, and Bi's in Bi₂Se₃ by over half."], "caution": "Some of these results are doubtful; see the notes after them.", "structure": {"cell": {"a": 17.346, "b": 4.269, "c": 6.867, "beta": 109.8}, "sites": [["Pd", "4i", 0.1372, 0, 0.307], ["Pd", "4i", 0.4827, 0, 0.775], ["Ga", "2a", 0, 0, 0], ["Bi", "2c", 0, 0, 0.5], ["Bi", "4i", 0.3127, 0, 0.4135], ["Bi", "4i", 0.3529, 0, 0.9613]], "relaxed_in": "r²SCAN", "starting_structure": "a calculated one from the Alexandria database"}, "values": {"sites": {"Pd1": {"Vzz_1e21_V_per_m2": -3.62, "asymmetry": 0.56, "isotope": "105Pd", "quadrupole_coupling_size_MHz": 57.8, "highest_NQR_line_MHz": 16.4}, "Pd2": {"Vzz_1e21_V_per_m2": 1.58, "asymmetry": 0.3, "isotope": "105Pd", "quadrupole_coupling_size_MHz": 25.2, "highest_NQR_line_MHz": 7.43}, "Ga": {"Vzz_1e21_V_per_m2": 10.5, "asymmetry": 0.01, "isotope": "69Ga", "quadrupole_coupling_size_MHz": 43.2, "highest_NQR_line_MHz": 21.6}, "Bi1": {"Vzz_1e21_V_per_m2": 24.0, "asymmetry": 0.57, "Vzz_axis": "at 83° to its shortest bond (to Pd)", "isotope": "209Bi", "quadrupole_coupling_size_MHz": 244, "highest_NQR_line_MHz": 39.6}, "Bi2": {"Vzz_1e21_V_per_m2": 24.5, "asymmetry": 0.44, "Vzz_axis": "along a", "isotope": "209Bi", "quadrupole_coupling_size_MHz": 250, "highest_NQR_line_MHz": 41.0}, "Bi3": {"Vzz_1e21_V_per_m2": 11.8, "asymmetry": 0.08, "Vzz_axis": "at 81° to its shortest bond (to Pd)", "isotope": "209Bi", "quadrupole_coupling_size_MHz": 121, "highest_NQR_line_MHz": 20.1}}}, "ground_state": {"method": "r²SCAN", "program": "our DFT code", "energy_above_hull_meV_per_atom": 80, "magnetic_order": "none"}, "notes_on_the_results": {"notes": ["By Löwdin's projections, Bi1's p orbital along the axis of Vzz holds 1.00 electrons, and the two across it 1.06 each on average; Bi2's p orbital along the axis of Vzz holds 0.96 electrons, and the two across it 1.06 each on average; Bi3's p orbital along the axis of Vzz holds 1.00 electrons, and the two across it 1.03 each on average. These counts move charge from anions to cations, so they compare only between sites with like neighbours, and to about 0.03 electron. In our tests an imbalance of under 0.2 electron followed the gradient poorly.", "The gradient at Pd1 and Pd2 is what is left of large parts that cancel. In our repeats of gradients over 0.3 × 10²¹ V/m² that passed our other checks, our DFT code's and VASP's sizes differed by over a quarter at 3 of 36 sites of Pd and 12 of 55 of Pt.", "At Pd1, Pd2 and Ga, a coarser mesh of k-points may change the gradient by up to a quarter, or by 0.04 × 10²¹ V/m² where it is small."]}, "run_times": {"this_property": ["Our DFT code, r²SCAN single point with electric field gradients, 2 runs (10 atoms, 800 eV cutoff): 87 s (800 k-points) and 6.0 min (1,728 k-points) on 16 vCPUs (Intel Xeon).", "Our DFT code, r²SCAN single point (10 atoms, 405 k-points): 14 s on 16 vCPUs (AMD EPYC).", "Together these used 2.1 vCPU-hours."]}}